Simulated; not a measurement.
{"formula": "Ac3ScP2N6", "space_group": "P-3m1", "property": "Bader charges", "method": {"name": "r²SCAN, with Bader's analysis of the density", "program": "our DFT code", "known_error": "In our tests on over 100 crystals, our DFT code's and VASP's mean charges of an element differed by 0.01 e in the median, and by about 0.3 e at most, in perchlorates, where our DFT code's match a calculation with all the electrons."}, "notes": ["A Bader charge is not an oxidation state: in a salt it's usually smaller, and in an alloy it also counts how the atoms share the space.", "Our own script averages the atoms' charges, and gives any maximum of the density on a bond between two like atoms of a non-metal or metalloid to those atoms.", "The values leave out spin–orbit coupling.", "The remaining notes are on the crystal's structure and ground state.", "The gap in r²SCAN is typically 20 to 30% too narrow, by our tests."], "structure": {"cell": {"a": 5.697, "c": 6.718}, "sites": [["Sc", "1a", 0, 0, 0], ["Ac", "1b", 0, 0, 0.5], ["Ac", "2d", "1/3", "2/3", 0.1568], ["P", "2d", "1/3", "2/3", 0.699], ["N", "6i", 0.1776, 0.8224, 0.8015]], "relaxed_in": "r²SCAN", "starting_structure": "a calculated one from the Alexandria database"}, "values": {"mean_charges_e": {"Sc": 1.94, "Ac": 2.06, "P": 2.03, "N": -2.03}, "mean_basin_volumes_Å3": {"Sc": 8.5, "Ac": 22.3, "P": 13.7, "N": 14.3}}, "ground_state": {"method": "r²SCAN", "program": "our DFT code", "energy_above_hull_meV_per_atom": 0, "magnetic_order": "none"}, "run_times": {"this_property": ["Our DFT code, r²SCAN single point with Bader charges (12 atoms, 288 k-points): 23 s on 4 vCPUs (Intel Xeon)."]}}